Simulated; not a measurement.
{"formula": "YNi3Co4O12", "space_group": "Im-3", "property": "relaxed structure and formation energy", "method": {"name": "r²SCAN+U (U = 2.4 eV on Ni and 2.3 eV on Co)", "program": "dft", "known_error": "On oxides and halides with a U in our tests, it missed measured formation enthalpies by 0.03 eV per atom and volumes by 1% on average. Its competing phases and elements may have used any of our builds. Put on one zero, their energies agreed within 0.13 meV per atom in nine of ten, but about one magnetic run in fifty ended in another state."}, "notes": ["A learned potential took the relaxation's first steps, and DFT finished it. No distortion of lower symmetry was looked for, except any that an order of spins or orbitals brings, so the crystal may be unstable against one.", "The hull is built from a list of measured and predicted phases of these elements, in the same method. Most of those were relaxed by a learned potential and then loosely by DFT, which in a few left the potential's cell as it was.", "The energies of the metals with a U, and of O₂, F₂ and Cl₂, each have a shift that is fitted to measured formation enthalpies.", "The formation energy is relative to hcp Y (ferromagnetic in r²SCAN, unlike the real metal; the moments lower that metal by about 40 meV per Y atom), Ni's fitted energy, Co's fitted energy and O₂'s fitted energy.", "Our list of phases has no other structure of this formula, so none was compared.", "A non-collinear magnetic order, of which none was calculated, may be lower.", "In our tests on oxides, the gap in r²SCAN with a U missed measured ones by 0.5 eV on average, and was about as often too wide as too narrow.", "r²SCAN+U can choose the wrong magnetic order, or give one to a crystal that really has none."], "caution": "Some of these results are doubtful; see the notes after them.", "structure": {"cell": {"a": 7.111}, "sites": [["Y", "2a", 0, 0, 0], ["Ni", "6b", 0, 0.5, 0.5], ["Co", "8c", 0.25, 0.25, 0.25], ["O", "24g", 0, 0.1761, 0.3064]], "relaxed_in": "r²SCAN+U (U = 2.4 eV on Ni and 2.3 eV on Co)", "before_relaxation": {"source": "a calculated one from the Open Quantum Materials Database", "space_group": "Im-3", "cell": {"a": 7.196}, "sites": [["Y", "2a", 0, 0, 0], ["Ni", "6b", 0, 0.5, 0.5], ["Co", "8c", 0.25, 0.25, 0.25], ["O", "24g", 0, 0.1802, 0.3007]]}}, "values": {"formation_energy_eV_per_atom": -1.419, "energy_above_hull_meV_per_atom": 68, "band_gap_eV": 1.17, "gap_is_direct": false, "least_direct_gap_eV": 1.18, "density_g_per_cm3": 6.4, "volume_Å3_per_atom": 8.99, "magnetic_order": "ferrimagnetic", "kind_of_order_is_decided_in_this_method": true, "net_moment_μB_per_formula_unit": 1.0, "dimensions_of_bonding": 3, "is_polar": false, "nearest_neighbours_Å": {"Ni–O": 1.86, "Co–O": 1.9, "Y–O": 2.51}, "neighbours": {"Y": "12 O at 2.51 Å [YO₁₂ icosahedron]", "Ni": "8 O (4 at 1.86 and 4 at 2.68 Å) [NiO₄ square, angles 85 to 95°; 4 more O at 3.17 Å]", "Co": "6 O at 1.90 Å [CoO₆ octahedron]", "O": "2 Ni at 1.86 and 2.68 Å, 2 Co at 1.90 Å and 1 Y at 2.51 Å"}, "shortest_distances_of_other_pairs_Å": {"Y–Co": 3.08, "Ni–Co": 3.08, "Y–Ni": 3.56, "Ni–Ni": 3.56, "Co–Co": 3.56}, "lowest_mixture_of_other_formulas": [{"formula": "Co3O4", "space_group": "Fd-3m", "share_of_atoms": 0.467, "formation_energy_eV_per_atom": -1.309, "structure_is_from": "the Materials Project"}, {"formula": "YNiO3", "space_group": "Pnma", "share_of_atoms": 0.25, "formation_energy_eV_per_atom": -2.508, "structure_is_from": "the Materials Project"}, {"formula": "Ni7O8", "space_group": "Fm-3m", "share_of_atoms": 0.214, "formation_energy_eV_per_atom": -1.166, "structure_is_from": "our own calculations"}, {"formula": "O2", "share_of_atoms": 0.069}], "energy_above_that_mixture_meV_per_atom": 68}, "notes_on_the_results": {"notes": ["Through its 12 O, Y shares faces with 8 Co, edges with 6 Ni, and corners with 12 Ni. Through its 8 O, Ni shares edges with 2 Y, 4 Ni and 8 Co, and corners with 4 Y. Through its 6 O, Co shares faces with 2 Y, edges with 6 Ni, and corners with 6 Co (Co–O–Co 139°).", "Occupations of the d shells' natural orbitals, out of 1 for each spin, with U = 2.3 eV on Co and 2.4 eV on Ni: Ni, majority 1.00 × 2, 0.99 × 2, 0.65 and minority 1.00, 0.99 × 2, 0.39, 0.13; Co, majority 0.99 × 2, 0.98, 0.34, 0.32 and minority 0.99, 0.98 × 2, 0.32 × 2.", "The electrons with a U may settle in several states, and this is the lowest that a search found in this cell. The orbitals with a U have less symmetry than the starting structure, and the atoms were free to follow.", "The band gap is indirect, from a point near k = (0.33, 0, 0) to Γ. At their nearest, the two edges' k-points lie 0.29 Å⁻¹ apart. Both edges of the gap belong to the majority spin. The least direct gap within one spin lies at a point near k = (0.25, 0, 0). Here k is in the reciprocal axes of the conventional cell."]}, "run_times": {"relaxation_and_ground_state": ["The learned potential PET-OMat, first guess at the structure, which DFT may not use (20 atoms): 11 s on 4 vCPUs (AMD EPYC).", "r²SCAN+U single point, 21 runs (20 atoms): from 15 s (3×3×3 k-mesh, spin-polarised, light settings) to 1.9 min (4×4×4 k-mesh, spin-polarised, light settings) on 4 vCPUs (Intel Xeon), summing to 13 min.", "r²SCAN+U single point, 7 runs (spin-polarised): from 9 s (40 atoms, 36 k-points, light settings) to 32 s (20 atoms, 6×6×6 k-mesh) on 16 vCPUs, summing to 2.9 min.", "r²SCAN+U search for the lowest filling of the orbitals, 3 runs (20 atoms, spin-polarised, light settings): from 52 s (16 k-points) to 22 min (3×3×3 k-mesh) on 4 vCPUs (Intel Xeon), summing to 30 min.", "r²SCAN+U relaxation, 4 runs (20 atoms, spin-polarised): from 12 s (108 k-points, 4 steps) to 59 s (6×6×6 k-mesh, 7 steps) on 16 vCPUs, summing to 2.2 min.", "r²SCAN+U single point with band energies, 3 runs (20 atoms, 6×6×6 k-mesh, spin-polarised): from 9 s (bands at 15 k-points) to 33 s (bands at 26 k-points) on 16 vCPUs, summing to 52 s.", "Together these used 4.5 vCPU-hours."]}}